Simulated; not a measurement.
{"formula": "BaSi2As2", "space_group": "P4_2mc", "property": "band gap's change with temperature", "method": {"name": "the non-adiabatic theory of Allen, Heine and Cardona, with r²SCAN's electrons and harmonic phonons from displaced atoms in a supercell, and a learned potential's thermal expansion", "program": "VASP 6.6.1, with our DFT code for the Born charges, the electronic permittivity and the expansion's effect on the gap; UPET 0.3.1 for the learned potentials; phonopy 4.13.0 to test the phonons; and our own scripts for the force constants, the longest polar waves, Fröhlich's estimate and the expansion", "known_error": "In our tests on tetrahedral group IV, III–V and II–VI semiconductors, 12 slopes near 300 K were typically 12% off measurement, mostly too gentle, and 15 zero-point shifts 40% off (most against the values in Miglio et al., arXiv:2011.12765), mostly too large in size, but other crystals may err far more: in LiH the method missed nearly all of the gap's measured fall from 0 to 300 K."}, "notes": ["Each shift, and each change of the cell, is from the static crystal, whose atoms are at rest. A band edge's shift is positive upward in energy. The edges' wave vectors are the ground state's, and a real or warm crystal may order its valleys otherwise. Excitons, spin–orbit coupling and the phonons' anharmonicity are left out.", "The thermal expansion is by the quasi-harmonic approximation to first order, in the learned potential PET-OMAD, on a structure that the potential relaxed and DFT didn't. Its strains are put on the cell that is given, and DFT gives their effect on the gap.", "Such potentials' expansions are typically 10 to 20% off measurement, and sometimes far more, and they often err on which axis expands more.", "The phonons were calculated in one supercell, of 40 atoms and with one wave vector for its electrons, and interpolated to a mesh of 12×12×12, with a correction for longer polar waves.", "The interpolation has the atoms' dipoles but not their quadrupoles, which overstates the piezoelectric coupling to sound, and can steepen the gap's fall by a few hundredths of a meV/K.", "The vibrations are calculated without rVV10, in the cell that was relaxed with it.", "Fröhlich's binding, αħω, is what the field of the polar phonons alone would give a carrier at its band edge, and is only for comparison. Its mass is the square of the mean of √m over directions and over the edge's bands, a polar phonon's energy from the edge.", "The gap at 300 K is the ground state's gap plus the shift, so it has that gap's error."], "caution": "The crystal's structure or ground state is in some doubt; see the notes after the results.", "values": {"slope_at_300_K_meV_per_K": -0.08, "zero_point_shift_meV": -33, "shift_at_300_K_meV": -42, "change_from_0_to_300_K_meV": -9, "band_gap_at_300_K_in_r²SCAN+rVV10_eV": 0.44, "by_vibrations_at_a_fixed_lattice": {"slope_at_300_K_meV_per_K": -0.12, "zero_point_shift_meV": -40, "shift_at_300_K_meV": -60}, "by_thermal_expansion": {"slope_at_300_K_meV_per_K": 0.04, "zero_point_shift_meV": 8, "shift_at_300_K_meV": 18}, "valence_edge_at_a_fixed_lattice": {"at": "Γ", "slope_at_300_K_meV_per_K": 0.0, "zero_point_shift_meV": 7, "shift_at_300_K_meV": 6}, "conduction_edge_at_a_fixed_lattice": {"at": "R", "slope_at_300_K_meV_per_K": -0.12, "zero_point_shift_meV": -33, "shift_at_300_K_meV": -55}, "frohlich_coupling": {"hole": 0.46, "electron": 0.76}, "frohlich_binding_meV": {"hole": 8, "electron": 14}, "frohlich_mass_m_e": {"hole": 0.25, "electron": 0.68}, "mean_electronic_permittivity": 10.8, "mean_static_permittivity": 16.6, "mean_polar_phonon_meV": 18, "mean_phonon_meV": 25, "rms_displacement_along_one_axis_pm": {"Si": {"0 K": 4.9, "300 K": 8.5}, "As": {"0 K": 4.2, "300 K": 8.9}, "Ba": {"0 K": 4.2, "300 K": 11.0}}, "volume_change_in_a_learned_potential_percent": {"0 K": 0.37, "300 K": 0.89}, "axes_change_at_300_K_in_a_learned_potential_percent": {"a": 0.61, "c": -0.33}}, "structure": {"cell": {"a": 7.672, "c": 8.476}, "sites": [["Ba", "2a", 0, 0, 0], ["Ba", "2c", 0, 0.5, 0.026], ["Si", "4e", 0.163, 0.5, 0.6036], ["Si", "4e", 0.3374, 0.5, 0.3701], ["As", "8f", 0.2339, 0.2526, 0.755]], "relaxed_in": "r²SCAN+rVV10", "starting_structure": "a guess, made by putting other elements into another crystal's structure, and relaxing or resizing it with learned potentials"}, "ground_state": {"method": "r²SCAN+rVV10", "program": "our DFT code", "energy_above_hull_meV_per_atom": 1, "band_gap_eV": 0.49, "magnetic_order": "none"}, "notes_on_the_results": {"notes": ["A second learned potential, PET-MAD, gives its own expansion, likewise of a structure that it relaxed, which moves the gap by +9 meV at 0 K and +23 meV at 300 K, with a slope of +0.064 meV/K.", "Halving that mesh moves the shifts at 0 and 300 K by 8 and 1 meV, and the slope by 0.04 meV/K.", "In VASP's runs for the vibrations, the gap between the wave vectors of the ground state's edges is 0.52 eV before any shift.", "The remaining notes are on the crystal's structure and ground state.", "In r²SCAN+rVV10, a gap as narrow as this crystal's is often half the real one, or less."]}, "run_times": {"this_property": ["Our DFT code, r²SCAN single point (20 atoms, 5×5×5 k-mesh): 33 s on 4 vCPUs (AMD EPYC).", "Our DFT code, r²SCAN DFPT permittivity and Born charges with their ground state (20 atoms, 5×5×5 k-mesh, further k-points of its own for the field's response): 3.7 min on 16 vCPUs (Intel Xeon).", "The learned potential PET-OMAD, relaxation, and quasi-harmonic phonons in supercells (20-atom unit cell): 3.9 min on 4 vCPUs (AMD EPYC).", "Our DFT code, r²SCAN+rVV10 single point, 7 runs (20 atoms, 5×5×5 k-mesh): 8 to 22 s each on 16 vCPUs, summing to 85 s.", "Our DFT code, r²SCAN+rVV10 single point with band energies, 10 runs (20 atoms, 48 k-points): from 9 s (bands at 19 k-points) to 14 s (bands at 16 k-points) on 16 vCPUs, summing to 2.0 min.", "The learned potential PET-MAD, relaxation, and quasi-harmonic phonons in supercells (20-atom unit cell): 6.1 min on 4 vCPUs (AMD EPYC)."]}}